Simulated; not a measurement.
{"formula": "CdInPSe", "space_group": "R3m", "property": "spin–orbit splittings at the band edges", "method": {"name": "r²SCAN with spin–orbit coupling", "program": "dft", "known_error": "In our tests on 11 semiconductors with no atom heavier than tellurium, r²SCAN's split-off energies were typically 5% under the measured ones (in Carrier and Wei, arXiv:cond-mat/0403409), while its gaps are usually too narrow, and its spin splittings have had only one test against measurement (Sakano et al., arXiv:1205.3005)."}, "notes": ["The bands, and so the gap, were made self-consistent with spin–orbit coupling, with no atom moved."], "caution": "The crystal's structure or ground state is in some doubt; see the notes after the results.", "structure": {"cell": {"a": 4.211, "c": 20.956}, "sites": [["Cd", "3a", 0, 0, 0], ["In", "3a", 0, 0, 0.4902], ["P", "3a", 0, 0, 0.1206], ["Se", "3a", 0, 0, 0.6164]], "relaxed_in": "r²SCAN+rVV10", "starting_structure": "a calculated one, made by putting other elements into a structure from the Materials Project or the Crystallography Open Database and relaxing it with the learned potential PET-OMat"}, "values": {"r²SCAN_gap_without_the_coupling_eV": 1.0, "r²SCAN_gap_with_the_coupling_eV": 0.93, "valence_top_at": "Γ", "conduction_bottom_at": "Γ", "valence_split_off_energy_eV": 0.19, "valence_spin_splitting_meV": 1, "valence_spin_splitting_coefficient_α_eV_Å": "under 0.05", "conduction_spin_splitting_meV": 0, "conduction_spin_splitting_coefficient_α_eV_Å": "under 0.05"}, "ground_state": {"method": "r²SCAN+rVV10", "program": "dft", "energy_above_hull_meV_per_atom": 18, "magnetic_order": "none"}, "notes_on_the_results": {"notes": ["Without the coupling, the valence edge at Γ has three levels within 64 meV. With it, the second pair of levels there lies 45 meV lower than the first, and the third 216 meV lower. That fits one threefold level which the crystal field has split, with a split-off energy of 186 meV, though the levels' orbitals weren't examined.", "Without the coupling, the conduction edge isn't a threefold level that lies clear of the other bands, so it gets no split-off energy.", "Spins at the valence edge: the band's two branches lie within 1 meV of each other. Near Γ they have no splitting that is linear in k, or one with a coefficient under 0.05 eV Å.", "Spins at the conduction edge: the band's two branches lie within 1 meV of each other. Near Γ they have no splitting that is linear in k, or one with a coefficient under 0.05 eV Å.", "The remaining notes are on the crystal's structure and ground state.", "At its size, the gap in r²SCAN+rVV10 is typically 20 to 40% too narrow, by our tests, and can be under half the real one."]}, "run_times": {"this_property": ["r²SCAN single point, 2 runs (4 atoms): 3 s (108 k-points) and 5 s (392 k-points) on 4 vCPUs (Intel Xeon).", "r²SCAN single point with band energies, 4 runs (4 atoms, 242 k-points): from 5 s (bands at 12 k-points) to 12 s (bands at 150 k-points) on 4 vCPUs (Intel Xeon), summing to 28 s.", "r²SCAN+SOC single point with band energies (4 atoms, 196 k-points, with a search for the band edges): 14 s on 16 vCPUs (AMD EPYC).", "Together these used 6.1 vCPU-minutes."]}}